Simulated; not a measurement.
{"material": "amorphous Si₈₈Al₁₂ oxynitride with 74% N", "family": "silicate glasses and oxynitrides", "design": {"base": "Si", "second": "Al", "second_percent": 12, "third": null, "third_percent": 0, "fourth": null, "fourth_percent": 0, "nitrogen": 74}, "nominal_atomic_percent": {"Al": 4.97, "N": 43.37, "O": 15.24, "Si": 36.42}, "method": "One cell of this glass, which learned potentials quenched from the melt and DFT then relaxed. One cell's values scatter about the glass's. Springs kept the hot anions from pairing. So fast a quench leaves more disorder than a real glass has, and the composition may really crystallise or unmix. VASP then calculated the cells in r²SCAN+rVV10 at one k-point, without spin. A cell counts as relaxed if no force is over 0.15 eV/Å. A learned potential proposes how the ions follow a strain or a field, and directions in which it slides are pinned. That can leave one cell's modulus a fifth too high. The moduli are Voigt's averages, an upper bound. Neighbours are counted within 1.32 times the cation's usual distance to its three nearest anions, and their means are over the cations. The mean bond length averages each kind of bond's median. The formation energy is from the elements' crystals and molecules, whose runs had their own cutoff and k-meshes, with no correction. The electrons' responses are plain r²SCAN's. The spectrum is of independent electrons on a finer mesh, with the empty bands raised by HSE06's shift. Tauc's line is fitted where α is 30,000 to 200,000 per cm, and no gap is given where it ends well below the cells' lowest transitions. The index is at 633 nm, from ε∞ in a finite field, with that spectrum's dispersion.", "check_against_measurements": {"summary": "Against measurements on dense films and bulk glasses of oxides and oxynitrides, this method's mean error, and its root-mean-square error in a change, were: density 1% low and 5% (45 cases); Young's modulus 18% low and 21% (29 cases); index 1% high and 3% (34 cases); dielectric constant κ 3% low and 37% (76 cases); Tauc gap 13% low and 23% (31 cases, and 1 with no value). Over amorphous materials of all sorts, they were 1% high and 2% for 50 bond lengths, and 1% high and 13% for 53 coordination numbers. No formation energy or thermal conductivity was compared.", "properties": {"density": {"bar": "met", "least_change_taken_as_resolved": "12%"}, "Young's modulus": {"bar": "missed, with an error in a change of 21% (23% among films), against a bar of 11% and 64% for predicting no change", "least_change_taken_as_resolved": "26%"}, "refractive index": {"bar": "missed, with an error in a change of 4.1% among films, against a bar of 3.5% and 19% for predicting no change", "least_change_taken_as_resolved": "7%"}, "dielectric constant κ": {"bar": "missed, with an error in a change of 37% (45% among films), against a bar of 15% and 90% for predicting no change", "least_change_taken_as_resolved": "45%"}, "Tauc gap": {"bar": "missed, with an error in a change of 23%, against a bar of 9% and 39% for predicting no change", "least_change_taken_as_resolved": "26%"}, "mean bond length": {"bar": "missed, with an error in a change of 2.7% among films, against a bar of 2% and 22% for predicting no change", "least_change_taken_as_resolved": "4%"}, "mean coordination number": {"bar": "missed, with an error in a change of 13% (15% among films), against a bar of 10% and 69% for predicting no change", "least_change_taken_as_resolved": "17%"}}}, "atoms_in_the_cell": {"Al": 5, "N": 43, "O": 15, "Si": 36}, "density_g_per_cm3": 2.971, "youngs_modulus_gpa": 208.271, "mean_coordination": 4.098, "mean_bond_length_angstrom": 1.749, "formation_energy_ev_per_atom": -1.515, "bulk_modulus_gpa": 133.399, "shear_modulus_gpa": 83.994, "failures": [], "structure_from_the_learned_potential": {"cubic_cell_side_angstrom": 10.373, "positions_angstrom": {"Al": [[3.966, 2.623, 3.722], [8.24, 3.107, 7.048], [9.869, 7.054, 4.391], [0.191, 6.042, 1.887], [7.137, 7.512, 4.487]], "N": [[9.113, 1.29, 9.355], [5.717, 6.951, 3.472], [3.787, 6.524, 6.164], [9.375, 3.956, 9.992], [0.009, 6.586, 10.221], [7.514, 6.025, 10.332], [8.546, 2.354, 1.696], [0.086, 1.552, 3.984], [9.914, 2.306, 6.905], [3.162, 1.069, 4.652], [6.644, 0.403, 1.367], [2.901, 7.16, 10.222], [4.966, 3.83, 6.96], [9.865, 8.226, 5.911], [5.146, 8.253, 8.396], [0.144, 5.403, 7.603], [1.111, 6.426, 5.475], [8.326, 8.496, 0.593], [4.172, 4.444, 4.27], [6.111, 6.305, 7.014], [3.401, 9.678, 9.121], [0.792, 1.914, 0.744], [9.631, 10.308, 1.983], [8.357, 3.298, 5.084], [3.245, 7.634, 2.418], [6.479, 3.402, 0.238], [8.642, 10.25, 7.415], [8.231, 6.124, 5.394], [4.422, 9.154, 6.225], [1.046, 9.491, 10.248], [7.556, 4.589, 8.012], [0.372, 7.844, 2.578], [8.687, 7.391, 8.011], [5.65, 2.166, 2.796], [6.951, 1.992, 7.703], [2.45, 8.742, 4.587], [6.768, 4.347, 3.557], [9.451, 5.574, 3.205], [1.889, 10.283, 2.437], [5.328, 8.459, 0.806], [7.619, 1.009, 3.859], [4.565, 5.294, 1.601], [5.054, 9.628, 3.491]], "O": [[3.668, 3.11, 0.34], [0.996, 0.105, 7.736], [0.495, 3.95, 5.077], [1.569, 4.158, 9.631], [1.203, 7.812, 8.148], [2.311, 1.654, 9.144], [7.08, 8.539, 5.936], [2.443, 2.6, 2.828], [4.567, 1.035, 7.514], [6.694, 10.078, 9.313], [8.369, 8.256, 3.45], [2.505, 4.243, 6.574], [5.708, 2.096, 5.272], [1.787, 5.427, 1.703], [4.959, 5.071, 9.312]], "Si": [[5.321, 5.266, 3.228], [9.993, 2.606, 5.234], [7.786, 6.123, 7.086], [5.494, 2.199, 6.9], [7.677, 0.726, 8.542], [1.326, 7.789, 9.792], [5.78, 4.919, 7.929], [1.076, 4.873, 6.238], [5.002, 7.587, 6.846], [4.199, 8.274, 9.83], [4.472, 9.806, 7.806], [0.071, 7.173, 7.149], [4.895, 8.158, 2.517], [7.73, 4.485, 9.886], [1.939, 0.082, 9.061], [6.787, 9.379, 0.431], [8.493, 8.773, 6.723], [0.759, 0.201, 1.187], [1.915, 8.63, 2.917], [3.111, 6.261, 1.38], [9.554, 2.363, 0.271], [8.605, 7.152, 9.909], [6.829, 2.17, 1.391], [9.217, 8.69, 2.118], [9.073, 1.202, 2.949], [4.897, 4.193, 0.323], [8.287, 4.863, 4.176], [3.912, 4.731, 5.904], [2.515, 7.3, 5.411], [6.159, 0.473, 3.008], [6.864, 2.65, 4.184], [3.81, 9.878, 4.781], [9.962, 0.894, 7.814], [1.832, 1.283, 3.54], [2.129, 2.764, 10.295], [0.21, 4.971, 9.306]]}}, "structure_relaxed_by_dft": {"cubic_cell_side_angstrom": 10.358, "positions_angstrom": {"Al": [[3.971, 2.614, 3.733], [8.228, 3.098, 7.032], [9.847, 7.046, 4.375], [0.182, 6.029, 1.872], [7.124, 7.506, 4.477]], "N": [[9.105, 1.286, 9.347], [5.705, 6.932, 3.48], [3.783, 6.512, 6.159], [9.365, 3.956, 9.988], [0.01, 6.578, 10.202], [7.508, 6.03, 10.297], [8.533, 2.344, 1.701], [0.092, 1.54, 3.988], [9.917, 2.318, 6.905], [3.163, 1.07, 4.658], [6.627, 0.399, 1.364], [2.893, 7.137, 10.209], [4.957, 3.823, 6.954], [9.858, 8.229, 5.883], [5.131, 8.228, 8.394], [0.135, 5.4, 7.596], [1.105, 6.421, 5.488], [8.314, 8.495, 0.575], [4.161, 4.437, 4.27], [6.112, 6.299, 7.003], [3.4, 9.668, 9.131], [0.793, 1.917, 0.754], [9.618, 10.292, 1.979], [8.344, 3.287, 5.078], [3.234, 7.61, 2.422], [6.475, 3.403, 0.24], [8.636, 10.247, 7.399], [8.222, 6.117, 5.373], [4.422, 9.14, 6.228], [1.036, 9.472, 10.228], [7.555, 4.582, 7.99], [0.366, 7.832, 2.572], [8.678, 7.395, 7.989], [5.635, 2.155, 2.79], [6.938, 1.993, 7.694], [2.442, 8.732, 4.585], [6.754, 4.329, 3.55], [9.422, 5.571, 3.183], [1.889, 10.268, 2.436], [5.317, 8.445, 0.816], [7.601, 1.003, 3.859], [4.561, 5.282, 1.598], [5.035, 9.606, 3.491]], "O": [[3.674, 3.1, 0.319], [1.0, 0.092, 7.712], [0.493, 3.953, 5.059], [1.571, 4.156, 9.612], [1.219, 7.797, 8.124], [2.286, 1.654, 9.122], [7.074, 8.528, 5.923], [2.456, 2.595, 2.824], [4.555, 1.029, 7.516], [6.672, 10.065, 9.286], [8.332, 8.26, 3.425], [2.497, 4.225, 6.569], [5.684, 2.096, 5.267], [1.776, 5.406, 1.702], [4.957, 5.075, 9.294]], "Si": [[5.308, 5.253, 3.229], [9.988, 2.603, 5.23], [7.784, 6.127, 7.068], [5.478, 2.195, 6.899], [7.667, 0.728, 8.529], [1.328, 7.776, 9.77], [5.779, 4.911, 7.911], [1.068, 4.857, 6.24], [4.999, 7.57, 6.842], [4.192, 8.252, 9.829], [4.467, 9.788, 7.811], [0.092, 7.167, 7.108], [4.883, 8.133, 2.523], [7.723, 4.485, 9.868], [1.936, 0.076, 9.047], [6.769, 9.365, 0.424], [8.492, 8.775, 6.7], [0.759, 0.202, 1.186], [1.913, 8.617, 2.917], [3.102, 6.241, 1.379], [9.543, 2.364, 0.279], [8.596, 7.157, 9.871], [6.816, 2.165, 1.389], [9.199, 8.679, 2.103], [9.06, 1.193, 2.954], [4.896, 4.189, 0.316], [8.273, 4.852, 4.159], [3.901, 4.726, 5.903], [2.514, 7.296, 5.415], [6.142, 0.459, 3.007], [6.848, 2.637, 4.179], [3.802, 9.861, 4.788], [9.959, 0.898, 7.804], [1.836, 1.28, 3.541], [2.126, 2.762, 10.28], [0.212, 4.969, 9.292]]}}, "run_times": ["melt and quench on the learned potential PET-MAD-S 1.6 (with VASP's single points, to correct its pressure), 6 runs (99 atoms): 2,398 to 2,985 s each on 4 vCPUs (Intel Xeon).", "r²SCAN+rVV10 relaxation in VASP, 6 runs (99 atoms): 193 to 368 s each on 16 vCPUs (AMD EPYC, Intel Xeon).", "r²SCAN response to a field in VASP, 4 runs (99 atoms): 392 to 1,168 s each on 16 vCPUs (AMD EPYC, Intel Xeon).", "r²SCAN+rVV10 force constants in VASP, 4 runs (99 atoms): 340 to 812 s each on 16 vCPUs (AMD EPYC, Intel Xeon).", "r²SCAN+rVV10 elastic constants in VASP, 6 runs (99 atoms): 433 to 1,056 s each on 16 vCPUs (AMD EPYC, Intel Xeon).", "HSE06 levels in VASP, 4 runs (99 atoms): 129 to 146 s each on 16 vCPUs (AMD EPYC).", "r²SCAN optical spectrum in VASP, 4 runs (99 atoms): 370 to 537 s each on 16 vCPUs (AMD EPYC, Intel Xeon)."]}